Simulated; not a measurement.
{"formula": "Y2PuN3", "space_group": "C2/m", "property": "magnetic ground state among collinear orders", "method": {"name": "r²SCAN", "program": "dft", "known_error": "On compounds of Ce, Yb and the actinides in our tests, it told rightly whether a magnet has a net moment or is an antiferromagnet in 29 of 41, and gave moments to 30 of 43 that have no magnetic order."}, "notes": ["The moments are spins alone, and a site's is that within a sphere whose radius is about 0.4 of its atom's shortest bond.", "A label such as Y2 counts that element's sites, in the structure's order.", "The values with spin–orbit coupling rest on a further run, with no atom moved and the spins started along c. All the others leave it out. A small change in an actinide's spin doesn't show that the coupling matters little.", "A partly filled 5f shell has several states in r²SCAN, and a calculation can end in one that is up to 0.1 eV per atom above the lowest, with another gap and another ranking of the magnetic orders. In our tests, r²SCAN's volumes for metals with moments on plutonium ran from 6% too small to 10% too large.", "The moments on plutonium are the spins alone, without the orbital moment, which opposes the spin and is usually as large or larger. The real moments on plutonium, and their order, may be quite different, and in many such metals they vanish. With five 5f electrons plutonium's real moment is about 1 μB at most, and with six it is zero, so a larger spin here doesn't mean a larger real moment.", "The fillings of the 5f orbitals in these states weren't compared, so some of the difference between them may not be a coupling of the spins.", "DFT can miss strong correlation in the 5f bands of plutonium, so the real states at the Fermi level may be quite different.", "r²SCAN can give a metal moments that are too large, or that the real one lacks, and can choose the wrong order."], "caution": "Some of these results are doubtful; see the notes after them.", "structure": {"cell": {"a": 6.006, "b": 10.403, "c": 6.038, "beta": 109.36}, "sites": [["Y", "2a", 0, 0, 0], ["Y", "2d", 0, 0.5, 0.5], ["Y", "4g", 0, 0.3333, 0], ["Pu", "4h", 0, 0.1666, 0.5], ["N", "4i", 0.2479, 0, 0.7506], ["N", "8j", 0.2492, 0.168, 0.2517]], "relaxed_in": "r²SCAN", "starting_structure": "a calculated one from the Alexandria database"}, "values": {"magnetic_order": "antiferromagnetic", "kind_of_order_is_decided_in_this_method": true, "net_moment_μB_per_formula_unit": 0.0, "site_moments_μB": {"Y2": [0.04, -0.04], "Pu": [4.05, -4.05], "N1": [0.08, -0.08], "N2": [0.08, -0.08]}, "with_spin_orbit": {"sizes_of_spin_moments_μB": {"Pu": 3.84}}, "without_it_on_the_same_k_points": {"sizes_of_spin_moments_μB": {"Pu": 4.06}}, "list_of_orders": [{"order": "the ground state's order (spins opposed in none of the Pu–Pu pairs at 3.47 Å, none at 6.01 Å and all at 6.03 Å)", "energy_meV_per_magnetic_atom": -31}, {"order": "parallel spins", "energy_meV_per_magnetic_atom": 0}, {"order": "spins opposed in 1/3 of the Pu–Pu pairs at 3.47 Å, 2/3 at 6.01 Å and 3/4 at 6.03 Å", "energy_meV_per_magnetic_atom": 0.1}, {"order": "spins opposed in 1/3 of the Pu–Pu pairs at 3.47 Å, 2/3 at 6.01 Å and 1/4 at 6.03 Å", "energy_meV_per_magnetic_atom": 1.8}, {"order": "spins opposed in all of the Pu–Pu pairs at 3.47 Å, none at 6.01 Å and half at 6.03 Å", "energy_meV_per_magnetic_atom": 61}]}, "ground_state": {"method": "r²SCAN", "program": "dft", "energy_above_hull_meV_per_atom": 21}, "notes_on_the_results": {"notes": ["By their coarse meshes of k-points, the list's energies can be several meV off.", "Spins are parallel out to 6.01 Å, and opposed in all of the Pu–Pu pairs at 6.04 Å and in none at 6.94 Å. The spins form alternating (001) layers, 5.7 Å apart.", "This is the lowest state found from 12 collinear starts. The list's distances and energies, per Pu, are from rougher runs with fewer k-points, on the structure relaxed from parallel spins. With the two compared states relaxed and with the full k-points, this state lies 29 meV per Pu below parallel spins. The list leaves out further states, from +2.4 up."]}}